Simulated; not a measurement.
{"formula": "Mo2N", "space_group": "I4_1/amd", "property": "orbital make-up of the electronic states", "method": {"name": "r²SCAN, with Löwdin's projections of the states", "program": "our DFT code", "known_error": "In our tests on 61 crystals, our DFT code and VASP agreed within 0.05 eV on a centre and 1 point on a share nine times in ten, but another choice of orbitals often changes a share by 10 to 60% of itself, and typically moves a centre by 0.1 eV, or by 0.3 for an early metal's d and 0.7 for a metal's p."}, "notes": ["Our DFT code projects the states on free atoms' orbitals, made orthogonal by Löwdin's method, and our own script averages over energy, so counts and shares are approximate.", "A shell's centre is the mean energy of the middle 80% of its filled states, over all its element's atoms, and its marks are the means around their 10% and 90% points. Its count includes its share of the bonds, so a formally empty shell has one too.", "What a shell has below the lowest energy that is counted, as in the 2s bands of N, O and F, is left out, so its count can be short.", "Energies are from the Fermi level, and states are counted down to −12 eV. A shell may have gaps between its marks, so its centre is a mean and needn't be a level. Weight in a distant band can pull a mark far out, and the centre too.", "Densities of states are of both spins, and are converged to about 5%, except beside narrow peaks and in dips. Those at the Fermi level are averaged over about 0.1 eV, so beside a steep edge they take in its tail.", "The rest of the states lies in shells that aren't named, such as most elements' outer s, or in no orbital, as between the atoms. Most metals' empty p shells aren't projected on, so their neighbours' counts and shares take in part of that weight.", "The remaining notes are on the crystal's structure and ground state.", "A real form can lie above another if it is made at high pressure or temperature. DFT can also misrank two forms, as r²SCAN puts rutile above anatase, and hcp Co above bcc."], "caution": "The crystal's structure or ground state is in some doubt; see the notes after the results.", "structure": {"origin_choice": 2, "cell": {"a": 4.256, "c": 7.92}, "sites": [["Mo", "8e", 0, 0.25, 0.1389], ["N", "4a", 0, 0.75, 0.125]], "relaxed_in": "r²SCAN", "starting_structure": "a measured one from the Crystallography Open Database"}, "values": {"filled_shells": {"Mo 4d": {"electrons_per_atom": 4.9, "centre_eV": -3.42, "lower_mark_eV": -7.3, "upper_mark_eV": -0.8}, "N 2p": {"electrons_per_atom": 4.0, "centre_eV": -6.79, "lower_mark_eV": -8.3, "upper_mark_eV": -3.3}}, "states_at_the_fermi_level_per_eV_per_atom": 0.67, "mean_states_per_eV_per_atom_in_ranges_from_the_fermi_level": {"−1.5 to 0 eV": 0.43, "−0.3 to 0 eV": 0.52, "0 to 0.3 eV": 0.76, "0 to 1.5 eV": 0.82}, "shares_at_the_fermi_level_percent": {"Mo 4d": 88, "N 2p": 8, "the rest": 4}, "states_at_the_fermi_level_per_eV_per_atom_of_its_element": {"Mo 4d": 0.89, "N 2p": 0.16}}, "ground_state": {"method": "r²SCAN", "program": "our DFT code", "energy_above_hull_meV_per_atom": 44, "magnetic_order": "none"}, "notes_on_the_results": {"notes": ["Within 1.5 eV of the Fermi level the density of states, per eV and atom and averaged over about 0.1 eV, is highest (1.04) at +1.40 eV. Within 1.5 eV of the Fermi level it is lowest (0.25) at −0.75 eV.", "The remaining notes are on the crystal's structure and ground state.", "Another structure of this formula, one built by analogy with a form of Tc₂N, in space group P6_3/mmc, lies 25 meV per atom below the crystal."]}, "run_times": {"this_property": ["Our DFT code, r²SCAN single point with density of states (6 atoms, 10×10×10 k-mesh, 18×18×18 k-mesh for the density of states): 9 s on 16 vCPUs (Intel Xeon)."]}}